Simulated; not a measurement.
{"formula": "SrRhPdSn2", "space_group": "P4/nmm", "property": "plasma frequency and Fermi velocity", "method": {"name": "r²SCAN", "program": "The DFT code and BoltzTraP2 26.3.1", "known_error": "In our tests on 28 metals, its plasma frequencies missed the measured ones by 13% in the median and were mostly too high, most of all in the magnets Fe and FeSn, at 1.7 and 2.6 times the measured."}, "notes": ["BoltzTraP2 interpolated the bands from 243 irreducible k-points. The sums over the Fermi surface are at 300 K, without spin–orbit coupling. The plasma frequency is Drude's, unscreened. All electrons are taken to have one mean free path λ, which isn't calculated. Correlations that make electrons heavier are left out."], "values": {"plasma_frequency_eV": 4.3, "rms_fermi_velocity_1e5_m_per_s": 6.7, "resistivity_times_mean_free_path_1e-16_ohm_m2": 18.7, "lowest_plasma_frequency_eV": 3.39, "highest_plasma_frequency_eV": 4.68, "resistivity_times_mean_free_path_along_best_axis_1e-16_ohm_m2": 15.3, "resistivity_times_mean_free_path_along_worst_axis_1e-16_ohm_m2": 33.6}, "structure": {"origin_choice": 2, "cell": {"a": 4.49, "c": 11.221}, "sites": [["Sr", "2c", 0.25, 0.25, 0.2437], ["Rh", "2a", 0.75, 0.25, 0], ["Pd", "2c", 0.25, 0.25, 0.6378], ["Sn", "2b", 0.75, 0.25, 0.5], ["Sn", "2c", 0.25, 0.25, 0.8787]], "relaxed_in": "r²SCAN", "starting_structure": "a calculated one from the Open Quantum Materials Database"}, "ground_state": {"method": "r²SCAN", "program": "dft", "energy_above_hull_meV_per_atom": 0, "magnetic_order": "none"}, "notes_on_the_results": {"notes": ["The plasma frequency is 4.68 eV in the ab plane and 3.39 along c, with a root mean square of 4.30. On their own k-mesh, these sums have 0.36 states per eV and atom at the Fermi level.", "The resistivity times λ is 15.3 × 10⁻¹⁶ Ω m² in the ab plane and 33.6 along c, with a harmonic mean of 18.7."]}, "run_times": {"this_property": ["r²SCAN single point with band energies (10 atoms, 196 k-points, bands at 50 k-points): 22 s on 4 vCPUs (AMD EPYC).", "r²SCAN single point with band energies, 4 runs (10 atoms, 196 k-points): from 12 s (bands at 105 k-points) to 18 s (bands at 320 k-points) on 16 vCPUs (AMD EPYC), summing to 57 s.", "BoltzTraP2, band interpolation and Boltzmann transport, 3 runs (10 atoms, 9 bands): from 6 s (50 irreducible k-points) to 7 s (243 irreducible k-points) on 4 vCPUs (Intel Xeon), summing to 20 s.", "Together these used 18 vCPU-minutes."]}}